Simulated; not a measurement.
{"formula": "CePaAsN2", "space_group": "I4mm", "property": "effective masses", "method": {"name": "r²SCAN without spin–orbit coupling or phonons, as the bare bands' conductivity masses, averaged over each edge's carriers at 300 K", "program": "The DFT code and BoltzTraP2 26.3.1"}, "notes": ["A carrier's mass is the harmonic mean over directions.", "The distance to the next band is the least at one k-point, among the states within 0.1 eV of the edge.", "A density-of-states mass gives the effective density of states at 300 K, and can lie under the conductivity mass where a band isn't parabolic.", "Spin–orbit coupling splits a degenerate valence top, and can make the holes' density-of-states mass lighter.", "In reality an actinide's 5f bands are much changed by spin–orbit coupling and by correlation, which are left out, so the figures for any edge that is made of them are only a rough guide.", "Coordinates of k are in the reciprocal axes of the conventional cell.", "The remaining notes are on the crystal's structure and ground state.", "Few compounds of Pa have been made, so a missing competing phase is likelier than usual.", "The ground state's two gaps alone don't show whether spin–orbit coupling has inverted the bands.", "With spin–orbit coupling a gap in r²SCAN is usually too narrow, unless the bands are inverted, so it needn't be nearer the real one than the gap without."], "caution": "Some of these results are doubtful; see the notes after them.", "values": {"electron_mass_mₑ": 16, "electron_masses_by_direction_mₑ": {"in the ab plane": 15, "along c": 20}, "electron_density_of_states_mass_mₑ": 14, "effective_density_of_conduction_states_at_300_K_per_cm3": 1.3e+21, "conduction_bottom_at": "zone-boundary point k = (0, 0, 1)", "distance_to_the_next_conduction_band_eV": 0.0, "hole_mass_mₑ": 0.64, "hole_masses_by_direction_mₑ": {"in the ab plane": 0.48, "along c": 1.8}, "hole_density_of_states_mass_mₑ": 1.7, "effective_density_of_valence_states_at_300_K_per_cm3": 5.4e+19, "valence_top_at": "Γ", "distance_to_the_next_valence_band_eV": 0.0}, "structure": {"cell": {"a": 3.86, "c": 12.15}, "sites": [["Ce", "2a", 0, 0, 0], ["Pa", "2a", 0, 0, 0.3054], ["As", "2a", 0, 0, 0.6525], ["N", "4b", 0, 0.5, 0.3946]], "relaxed_in": "r²SCAN", "starting_structure": "a calculated one from the Alexandria database"}, "ground_state": {"method": "r²SCAN", "program": "dft", "energy_above_hull_meV_per_atom": 1, "magnetic_order": "none"}, "notes_on_the_results": {"notes": ["Two bands meet at the valence top, to within 5 meV.", "The conduction band may be cerium's 4f, which r²SCAN misplaces.", "The remaining notes are on the crystal's structure and ground state.", "In r²SCAN, a gap as narrow as this crystal's is often half the real one, or less."], "on_the_method": {"known_error": "We have no test on bands as narrow as its electrons', whose masses depend strongly on the functional, and whose real carriers often hop as small polarons."}}, "run_times": {"this_property": ["r²SCAN single point with band energies, 7 runs (5 atoms, 243 k-points): from 7 s (bands at 65 k-points) to 32 s (bands at 320 k-points) on 4 vCPUs, summing to 2.1 min.", "BoltzTraP2, band interpolation and Boltzmann transport (5 atoms, 9 bands, 693 irreducible k-points): 38 s on 4 vCPUs (AMD EPYC).", "Together these used 11 vCPU-minutes."]}}